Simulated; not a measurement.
{"formula": "YPd3Pt2", "space_group": "R-3m", "property": "Bader charges", "method": {"name": "r²SCAN, with Bader's analysis of the density", "program": "our DFT code", "known_error": "In our tests on over 100 crystals, our DFT code's and VASP's mean charges of an element differed by 0.01 e in the median, and by about 0.3 e at most, in perchlorates, where our DFT code's match a calculation with all the electrons."}, "notes": ["Sites are numbered by element in the order of the structure's list, and are given only where an element's atoms differ by 0.05 e or more.", "A Bader charge is not an oxidation state: in a salt it's usually smaller, and in an alloy it also counts how the atoms share the space.", "Our own script averages the atoms' charges, and gives any maximum of the density on a bond between two like atoms of a non-metal or metalloid to those atoms.", "Electrons between the atoms, as in an electride, count as an atom's unless the density has a maximum there.", "The values leave out spin–orbit coupling."], "structure": {"cell": {"a": 5.662, "c": 21.319}, "sites": [["Y", "6c", 0, 0, 0.2192], ["Pd", "18h", 0.1636, 0.8364, 0.5574], ["Pt", "3a", 0, 0, 0], ["Pt", "9e", 0.5, 0, 0]], "relaxed_in": "r²SCAN", "starting_structure": "a calculated one from the Alexandria database"}, "values": {"mean_charges_e": {"Y": 1.75, "Pd": -0.37, "Pt": -0.32}, "charges_of_unlike_sites_e": {"Pt1": -0.14, "Pt2": -0.38}, "mean_basin_volumes_Å3": {"Y": 12.6, "Pd": 16.8, "Pt": 17.8}}, "ground_state": {"method": "r²SCAN", "program": "our DFT code", "energy_above_hull_meV_per_atom": 57, "magnetic_order": "none"}, "run_times": {"this_property": ["Our DFT code, r²SCAN single point with Bader charges (12 atoms, 500 k-points): 54 s on 4 vCPUs (Intel Xeon)."]}}